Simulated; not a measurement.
{"formula": "KAuS5", "space_group": "Ibam", "property": "doping limits", "method": {"name": "r²SCAN supercells of the charged native defects, at one k-point, corrected for their size, and set against HSE06's band edges", "program": "VASP 6.6.1, with our DFT code for the band edges and the permittivity, and pydefect 0.10.1 for the correction", "known_error": "Where two crystals' limits differed by 0.75 eV or more, the one with the lower value had reached the higher measured carrier density in 26 of 26 p-type pairs, mostly against three oxides, and 36 of 47 n-type ones, and in wide gaps the limits can be too hopeful by 0.7 eV or more."}, "notes": ["The limits are from vacancies of K, Au and S; the vacancy of a whole S₅ group; interstitial K, Au and S; the antisites K on Au, K on S, Au on K, Au on S, S on K and S on Au. Net charges are in brackets, with any spin. The elements' usual charges are no guide here, so each is taken with its electrons paired at growing charges of both signs, up to one that is too great for it, and beyond 4 only as far as its ions' full charges lead. One that involves only K keeps its usual charge, though. Unpaired electrons are tried where one of those states has a level for them. A listed state needn't be the defect's stable one anywhere in the gap, and at a high charge may include carriers that the host traps beside it. A defect that rebuilds its bonds in a way that wasn't calculated may cost less, which would make a limit too hopeful. No group was calculated as an interstitial. The supercell has 56 atoms, and its images lie 10.4 Å apart. There, at one mean-value k-point, away from Γ, VASP relaxed 174 defect structures with PBEsol, and then, with r²SCAN, each defect's best at each charge that it held. A relaxation stops, often at its first step in the second functional, once it is predicted to gain under 4 meV more in the first or 8 meV in the second, and that gain is counted. One that runs out of steps may have up to 50 meV left. The size correction (after Kumagai and Oba) uses a static permittivity of 5.6 to 8.1 by axis.", "A limit is the Fermi level at which the first of these native defects costs nothing, and says nothing of whether a dopant dissolves or is shallow.", "The remaining notes are on the crystal's structure and ground state.", "The gap in r²SCAN is typically 20 to 30% too narrow, by our tests."], "structure": {"cell": {"a": 8.463, "b": 10.869, "c": 15.601}, "sites": [["K", "4a", 0, 0, 0.25], ["K", "4d", 0.5, 0, 0], ["Au", "8g", 0, 0.3633, 0.25], ["S", "8j", 0.0669, 0.161, 0], ["S", "16k", 0.2006, 0.3608, 0.1493], ["S", "16k", 0.2086, 0.1795, 0.1072]], "relaxed_in": "r²SCAN", "starting_structure": "a measured one from the Crystallography Open Database"}, "values": {"host_band_gap_eV": 2.62, "p_type_limit_above_valence_band_eV": 0.09, "n_type_limit_below_conduction_band_eV": null, "growth_for_these_limits": "the best for each doping"}, "ground_state": {"method": "r²SCAN", "program": "our DFT code", "energy_above_hull_meV_per_atom": 0, "magnetic_order": "none"}, "notes_on_the_results": {"notes": ["Aligned by the mean electrostatic potential, HSE06's valence-band top lies 0.36 eV below r²SCAN's, and its conduction-band bottom 0.26 eV above r²SCAN's, whose gap is 2.00 eV with the supercell's settings. These values leave out spin–orbit coupling, which narrows the ground state's gap by 0.06 eV. In compounds of Au, HSE06's gap may err either way, and the limits with it, which we haven't checked. The chemical potentials are bounded by the crystal's competing phases, calculated in our DFT code with r²SCAN at 0 K. Any lower form of its own formula is ignored.", "p-type limit: 0.09 eV, counted from the valence-band top into the gap. With the Fermi level there, K on S (3+) costs nothing. By HSE06's edges that is too near the edge to tell whether p-type doping is hindered. This is in the growth that favours p-type doping most, with chemical potentials, counted from the elements at 0 K, of −2.61 eV for K, −0.25 eV for Au and 0.00 eV for S, in equilibrium with elemental S and solid AuS from our own calculations. The limit depends on how stable solid AuS really is, for which only a predicted structure was used.", "In that growth, with the Fermi level at the valence-band top, the formation energies, in the order in which the donors would pin it, are −0.28 eV for K on S (3+), −0.10 eV for K on S (2+, spin 1/2), 0.01 eV for the S vacancy (2+), 0.23 eV for S on Au (+), 0.52 eV for K on Au (+, spin 1/2), 0.53 eV for the S vacancy (+, spin 1/2), 0.53 eV for interstitial Au (+), 1.66 eV for Au on S (3+), 0.58 eV for Au on S (+), 1.21 eV for interstitial S (2+), 0.65 eV for interstitial K (+), 1.34 eV for Au on S (2+, spin 1/2), 0.69 eV for K on S (+), 0.69 eV for interstitial S (+, spin 1/2), 1.56 eV for Au on K (2+), 0.86 eV for S on K (+), 0.92 eV for the Au vacancy (+) and 0.94 eV for Au on K (+, spin 1/2). Where a defect costs more at a greater charge, by these energies it never takes that charge with the Fermi level in the gap. For the S₅ vacancy (2+) there is only a rough estimate from PBEsol, by which it would pin the Fermi level later. K on S (3+) has 8 S at 3.25 to 3.88 Å, where S had 3 S at 2.07 to 3.38 Å, and lies 0.7 Å off the site, and 2 S atoms have moved 0.8 Å away from the defect's site.", "n-type limit: not settled, since the whole cell rearranged around the Au vacancy (3−), the S vacancy (4−), interstitial S (2−), interstitial S (4−), Au on K (4−), Au on K (3−), one form of Au on S (3−), one form of S on K (3−), S on Au (3−) and S on Au (5−), which might pin first. The structures that did settle put it at 0.63 eV or more, counted from the conduction-band bottom into the gap. With the Fermi level at that value, the K vacancy (−) costs nothing. This is with chemical potentials, counted from the elements at 0 K, of −2.54 eV for K, −0.24 eV for Au and −0.02 eV for S, in equilibrium with solid K₃AuS₁₃ (structure by analogy) and solid KAuS₂ (structure by analogy). The limit depends on how stable solid K₃AuS₁₃ and solid KAuS₂ really are, for which only a predicted structure was used.", "In that growth, with the Fermi level at the conduction-band bottom, the formation energies, in the order in which the acceptors would pin it, are −0.63 eV for the K vacancy (−), −0.43 eV for the Au vacancy (−), −0.39 eV for Au on S (−), −0.27 eV for S on Au (−), −0.41 eV for the S vacancy (2−), −0.31 eV for S on K (3−), −0.08 eV for Au on K (2−), −0.10 eV for K on Au (3−, spin 1/2), −0.04 eV for Au on S (3−), 0.02 eV for K on S (3−), 0.05 eV for S on K (2−, spin 1/2), 0.06 eV for K on Au (2−), 0.04 eV for S on K (−), 0.13 eV for the S vacancy (−, spin 1/2), 0.27 eV for Au on S (2−, spin 1/2), 0.28 eV for K on S (2−, spin 1/2), 0.75 eV for interstitial Au (3−), 0.38 eV for K on S (−), 1.01 eV for interstitial Au (2−, spin 1/2), 0.55 eV for K on Au (−, spin 1/2), 0.81 eV for Au on K (−, spin 1/2) and 1.96 eV for interstitial Au (−). Where a defect costs more at a greater charge, by these energies it never takes that charge with the Fermi level in the gap. For the S₅ vacancy (2−), the S₅ vacancy (4−), a lower form of interstitial Au (−), a lower form of interstitial Au (3−), K on Au (4−) and a lower form of K on S (3−) there is only a rough estimate from PBEsol, by which each would pin the Fermi level later. Around the K vacancy (−), its 10 nearest S (at first 3.26 to 3.73 Å away) move about 0.05 Å inwards.", "The Au vacancy (3+), the Au vacancy (2+), the S vacancy (4+), the S vacancy (3+), the S₅ vacancy (4+), interstitial Au (3+), interstitial Au (2+), interstitial S (4+), interstitial S (3+), K on Au (2+), Au on K (4+), Au on K (3+), Au on S (5+), Au on S (4+), S on K (3+), S on K (2+), S on Au (3+) and S on Au (2+) are left out, since each doesn't hold that charge here, and takes electrons from the valence band or from distant atoms. Whether a defect holds a charge was tested only in PBEsol or r²SCAN, so a state that is left out might be held with the Fermi level between r²SCAN's band edge and HSE06's. The p-type limit lies beyond r²SCAN's own band edge, so such a state could pin the Fermi level sooner. A hole or an electron in a wide orbital that is made of a band's own states is taken to move with that band's edge from r²SCAN to HSE06. The formation energies above include that change, which is 0.71 eV for interstitial S (2+), 0.36 eV for interstitial S (+, spin 1/2), 0.71 eV for Au on K (2+), 0.71 eV for Au on S (3+) and 0.36 eV for Au on S (2+, spin 1/2)."]}, "run_times": {"this_property": ["Our DFT code, r²SCAN single point (28 atoms, 16 k-points): 8 s on 4 vCPUs (AMD EPYC).", "Our DFT code, HSE06 single point (28 atoms, 16 k-points): 84 s on 32 vCPUs (Intel Xeon).", "Our DFT code, r²SCAN single point with band energies (28 atoms, 36 k-points, bands at 4 k-points): 13 s on 16 vCPUs (Intel Xeon).", "Our DFT code, r²SCAN DFPT Γ-point phonons, permittivity and Born charges with their ground state (28 atoms, 24 k-points, further k-points of its own for the field's response): 2.3 min on 16 vCPUs (AMD EPYC).", "pydefect, finite-size charge corrections, 214 runs: 1 to 3 s each on 4 vCPUs, summing to 7.9 min.", "Its runs, timed or not, include those on the perfect crystal, and any on an element, but not those behind its hull of competing phases."]}}